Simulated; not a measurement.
{"material": "K(110) on MoB(110) (α-MoB structure)", "family": "metal films on borides", "design": {"metal": "K(110)", "substrate": "MoB(110)"}, "interface": "K(110) on MoB(110) (α-MoB structure)", "metal_structure": "bcc", "model": "A clean film on a clean face, at 0 K. It is strained to a common cell with at least six of its atoms to a layer, and never to a smaller one or a multiple of that, even where the two lattices match, so it usually meets the face at many different sites. The work of adhesion is the work to part them, or twice the metal's surface energy if that is less. The contact angle follows from it by the Young–Dupré equation.", "method": "r²SCAN+rVV10 with PAW at 450 eV, in the DFT code. The learned potential PET-MAD searched for the face's reconstruction and the film's placing, and DFT relaxed the lowest that it found, with the ceramic's lower half held and the film's outer layers rigid. There is no dipole correction. Each material's crystal and surface energy, and an insulator's band edges, were calculated once beforehand, and aren't among this design's timed runs.", "check_against_measurements": {"summary": "The work of adhesion was compared with published wetting, mostly read at second hand (Samsonov 1973, Passerone 2006 and 2007, and others). Nearly all is of liquid drops, whose works were divided by 0.78, the median ratio of the liquids' measured tensions to the calculated surface energies. On 18 pairs, changes were 1.21 J/m² off, against 1.36 for predicting none. All 18 were calculated to wet fully, though 13 were measured at over 90°, perhaps on oxidised faces. Each value is then twice the metal's surface energy, whatever the substrate. With one disputed pair, Cu on TiB₂, the method is no better than predicting no change. The height is unchecked. Those pairs are all on TiB₂, ZrB₂ and HfB₂, so the other borides are unchecked, as are films of Sb, Bi and compounds.", "properties": {"work of adhesion": {"bar": "missed, with an error in a change of 1.21 J/m² where at most 0.45 was allowed, and 55% of signs right where 80% were needed", "least_change_taken_as_resolved": "1.3 J/m²"}}}, "known_limit": "The work to part is the strained film's, while the metal's surface energy is the unstrained one. The contact angle, the cap on the work of adhesion and any interface energy therefore mix the two, and may be biased where the strain changes the film's area by over 5%, as it does in this cell. The size of that bias wasn't calculated.", "work_of_adhesion_J_per_m2": 0.26, "work_to_part_J_per_m2": 1.2, "work_to_part_before_sides_relax_J_per_m2": 1.24, "work_to_part_by_PET_MAD_J_per_m2": 1.0, "given_back_as_sides_relax_J_per_m2": {"film": 0.03, "ceramic": 0.01}, "contact_angle_degrees": 0, "metal_surface_energy_J_per_m2": 0.13, "ceramic_surface_energy_mean_of_both_faces_J_per_m2": 3.14, "first_layer_above_highest_ceramic_atom_angstrom": 2.45, "first_layer_to_nearest_ceramic_atom": {"K–Mo": {"least_angstrom": 3.26, "mean_angstrom": 3.32, "film_atoms": 8, "film_atoms_near_the_least": 8, "near_means_within_angstrom": 0.35}, "K–B": {"least_angstrom": 3.06, "mean_angstrom": 3.2, "film_atoms": 8, "film_atoms_near_the_least": 8, "near_means_within_angstrom": 0.35}}, "in_the_top_angstrom_of_a_cell_of_the_bare_face": "4 B and 2 Mo", "area_angstrom2": 149.0, "film_principal_strains": [-0.0084, -0.055], "angle_as_laid_between_film_shortest_in_plane_bond_and_face_shortest_repeat_degrees": 0.0, "k_mesh": [6, 1, 1], "crystals": ["MoB is indexed in I41/amd, with a = 3.111 Å, c = 16.931 Å, as DFT relaxed it. It started from the Crystallography Open Database's entry 9008953, which PET-MAD relaxed first."], "structure_relaxed_by_PET_MAD": {"cell_angstrom": [[-1.107, 4.259, 0.0], [-32.773, -8.517, 0.0], [0.0, 0.0, 32.822]], "elements": ["Mo", "Mo", "Mo", "Mo", "Mo", "Mo", "Mo", "Mo", "B", "B", "B", "B", "B", "B", "B", "B", "Mo", "Mo", "Mo", "Mo", "Mo", "Mo", "Mo", "Mo", "B", "B", "B", "B", "B", "B", "B", "B", "Mo", "Mo", "Mo", "Mo", "Mo", "Mo", "Mo", "Mo", "B", "B", "B", "B", "B", "B", "B", "B", "Mo", "Mo", "Mo", "Mo", "Mo", "Mo", "Mo", "Mo", "B", "B", "B", "B", "B", "B", "B", "B", "Mo", "Mo", "Mo", "Mo", "Mo", "Mo", "Mo", "Mo", "B", "B", "B", "B", "B", "B", "B", "B", "Mo", "Mo", "Mo", "Mo", "Mo", "Mo", "Mo", "Mo", "B", "B", "B", "B", "B", "B", "B", "B", "Mo", "Mo", "Mo", "Mo", "Mo", "Mo", "Mo", "Mo", "B", "B", "B", "B", "B", "B", "B", "B", "Mo", "Mo", "Mo", "Mo", "Mo", "Mo", "Mo", "Mo", "B", "B", "B", "B", "B", "B", "B", "B", "K", "K", "K", "K", "K", "K", "K", "K", "K", "K", "K", "K", "K", "K", "K", "K", "K", "K", "K", "K", "K", "K", "K", "K", "K", "K", "K", "K", "K", "K", "K", "K"], "positions_angstrom": [[-22.42, -1.283, 5.65], [-30.06, -5.542, 5.65], [-6.034, 2.976, 5.65], [-13.674, -1.283, 5.65], [-20.206, -2.976, 5.649], [-27.846, -7.235, 5.649], [-3.82, 1.282, 5.649], [-11.459, -2.976, 5.649], [-18.996, -4.918, 5.5], [-27.743, -4.918, 5.5], [-2.609, -0.66, 5.5], [-11.356, -0.66, 5.5], [-22.523, -3.6, 5.5], [-31.27, -3.6, 5.5], [-6.136, 0.658, 5.5], [-14.883, 0.658, 5.5], [-24.514, -2.958, 6.621], [-32.154, -7.217, 6.621], [-8.128, 1.3, 6.621], [-15.768, -2.958, 6.621], [-18.113, -1.301, 6.621], [-25.753, -5.56, 6.621], [-1.726, 2.958, 6.621], [-9.366, -1.301, 6.621], [-18.077, -3.583, 6.202], [-26.824, -3.583, 6.202], [-1.691, 0.676, 6.202], [-10.437, 0.676, 6.202], [-23.44, -4.935, 6.207], [-32.187, -4.935, 6.207], [-7.054, -0.676, 6.207], [-15.8, -0.676, 6.207], [-21.863, -3.427, 7.715], [-30.609, -3.427, 7.715], [-5.476, 0.832, 7.715], [-14.223, 0.832, 7.715], [-19.658, -5.091, 7.715], [-28.404, -5.091, 7.715], [-3.271, -0.833, 7.715], [-12.018, -0.833, 7.715], [-19.489, -2.796, 7.713], [-28.235, -2.796, 7.713], [-3.102, 1.463, 7.713], [-11.849, 1.463, 7.713], [-22.033, -5.722, 7.712], [-30.78, -5.722, 7.712], [-5.646, -1.463, 7.712], [-14.393, -1.463, 7.712], [-23.987, -5.098, 8.771], [-32.734, -5.098, 8.771], [-7.601, -0.839, 8.771], [-16.348, -0.839, 8.771], [-17.533, -3.42, 8.771], [-26.279, -3.42, 8.771], [-1.146, 0.839, 8.771], [-9.893, 0.839, 8.771], [-18.767, -1.468, 8.771], [-26.407, -5.726, 8.771], [-2.38, 2.791, 8.771], [-10.02, -1.468, 8.771], [-23.86, -2.791, 8.771], [-31.5, -7.05, 8.771], [-7.473, 1.468, 8.771], [-15.113, -2.791, 8.771], [-21.339, -5.549, 9.92], [-30.087, -5.552, 9.924], [-4.954, -1.291, 9.921], [-13.7, -1.29, 9.92], [-20.179, -2.968, 9.924], [-27.818, -7.228, 9.92], [-3.791, 1.292, 9.924], [-11.432, -2.966, 9.923], [-18.94, -4.923, 9.929], [-27.686, -4.927, 9.929], [-2.551, -0.665, 9.928], [-11.299, -0.662, 9.928], [-22.578, -3.594, 9.929], [-30.22, -7.857, 9.928], [-6.192, 0.667, 9.929], [-13.832, -3.592, 9.928], [-24.572, -2.954, 10.947], [-32.207, -7.216, 10.955], [-8.19, 1.306, 10.942], [-15.83, -2.955, 10.944], [-18.056, -1.304, 10.953], [-25.687, -5.562, 10.942], [-1.665, 2.953, 10.95], [-9.31, -1.299, 10.952], [-18.208, -3.6, 10.958], [-26.939, -3.603, 10.934], [-1.813, 0.657, 10.947], [-10.569, 0.664, 10.958], [-23.321, -4.918, 10.942], [-32.058, -4.922, 10.956], [-6.94, -0.656, 10.932], [-15.687, -0.657, 10.93], [-21.918, -3.446, 12.056], [-30.658, -3.44, 12.07], [-5.534, 0.808, 12.06], [-14.277, 0.809, 12.054], [-19.6, -5.09, 12.07], [-28.341, -5.073, 12.054], [-3.214, -0.818, 12.069], [-11.958, -0.825, 12.069], [-19.6, -2.8, 12.432], [-27.316, -7.06, 12.575], [-3.238, 1.467, 12.448], [-10.852, -2.792, 12.428], [-22.963, -1.458, 12.551], [-30.651, -5.727, 12.432], [-6.559, 2.799, 12.561], [-14.193, -1.46, 12.568], [-24.023, -5.096, 13.008], [-32.775, -5.104, 13.015], [-7.614, -0.832, 12.988], [-16.363, -0.835, 12.986], [-17.468, -3.433, 13.015], [-26.249, -3.431, 12.987], [-1.11, 0.82, 13.0], [-9.83, 0.838, 13.017], [-18.68, -1.48, 13.207], [-26.335, -5.73, 13.213], [-2.303, 2.779, 13.214], [-9.936, -1.469, 13.205], [-23.927, -2.795, 13.198], [-31.567, -7.053, 13.205], [-7.531, 1.469, 13.211], [-15.168, -2.791, 13.214], [-41.385, -9.382, 16.123], [-37.358, -6.999, 15.174], [-33.861, -3.589, 16.158], [-29.225, -5.433, 15.155], [-25.287, -2.804, 16.121], [-22.043, 1.141, 15.172], [-17.032, -1.392, 16.136], [-46.124, -7.293, 15.157], [-43.689, -8.012, 19.748], [-39.711, -5.762, 19.584], [-35.201, -6.942, 19.731], [-31.267, -4.711, 19.725], [-27.831, -1.688, 19.706], [-22.835, -3.609, 19.743], [-19.493, -0.423, 19.636], [-14.374, -2.509, 19.716], [-41.119, -8.997, 23.573], [-37.437, -6.336, 23.573], [-33.756, -3.674, 23.573], [-28.967, -5.271, 23.573], [-25.286, -2.609, 23.573], [-21.604, 0.052, 23.573], [-16.816, -1.545, 23.573], [-45.907, -7.4, 23.573], [-43.513, -8.199, 27.322], [-39.832, -5.537, 27.322], [-35.043, -7.134, 27.322], [-31.362, -4.472, 27.322], [-27.68, -1.811, 27.322], [-22.892, -3.408, 27.322], [-19.21, -0.746, 27.322], [-14.422, -2.343, 27.322]]}, "structure_relaxed_by_DFT": {"cell_angstrom": [[-1.107, 4.259, 0.0], [-32.773, -8.517, 0.0], [0.0, 0.0, 32.822]], "elements": ["Mo", "Mo", "Mo", "Mo", "Mo", "Mo", "Mo", "Mo", "B", "B", "B", "B", "B", "B", "B", "B", "Mo", "Mo", "Mo", "Mo", "Mo", "Mo", "Mo", "Mo", "B", "B", "B", "B", "B", "B", "B", "B", "Mo", "Mo", "Mo", "Mo", "Mo", "Mo", "Mo", "Mo", "B", "B", "B", "B", "B", "B", "B", "B", "Mo", "Mo", "Mo", "Mo", "Mo", "Mo", "Mo", "Mo", "B", "B", "B", "B", "B", "B", "B", "B", "Mo", "Mo", "Mo", "Mo", "Mo", "Mo", "Mo", "Mo", "B", "B", "B", "B", "B", "B", "B", "B", "Mo", "Mo", "Mo", "Mo", "Mo", "Mo", "Mo", "Mo", "B", "B", "B", "B", "B", "B", "B", "B", "Mo", "Mo", "Mo", "Mo", "Mo", "Mo", "Mo", "Mo", "B", "B", "B", "B", "B", "B", "B", "B", "Mo", "Mo", "Mo", "Mo", "Mo", "Mo", "Mo", "Mo", "B", "B", "B", "B", "B", "B", "B", "B", "K", "K", "K", "K", "K", "K", "K", "K", "K", "K", "K", "K", "K", "K", "K", "K", "K", "K", "K", "K", "K", "K", "K", "K", "K", "K", "K", "K", "K", "K", "K", "K"], "positions_angstrom": [[-22.42, -1.283, 5.65], [-30.06, -5.542, 5.65], [-6.034, 2.976, 5.65], [-13.674, -1.283, 5.65], [-20.206, -2.976, 5.649], [-27.846, -7.235, 5.649], [-3.82, 1.282, 5.649], [-11.459, -2.976, 5.649], [-18.996, -4.918, 5.5], [-27.743, -4.918, 5.5], [-2.609, -0.66, 5.5], [-11.356, -0.66, 5.5], [-22.523, -3.6, 5.5], [-31.27, -3.6, 5.5], [-6.136, 0.658, 5.5], [-14.883, 0.658, 5.5], [-24.514, -2.958, 6.621], [-32.154, -7.217, 6.621], [-8.128, 1.3, 6.621], [-15.768, -2.958, 6.621], [-18.113, -1.301, 6.621], [-25.753, -5.56, 6.621], [-1.726, 2.958, 6.621], [-9.366, -1.301, 6.621], [-18.077, -3.583, 6.202], [-26.824, -3.583, 6.202], [-1.691, 0.676, 6.202], [-10.437, 0.676, 6.202], [-23.44, -4.935, 6.207], [-32.187, -4.935, 6.207], [-7.054, -0.676, 6.207], [-15.8, -0.676, 6.207], [-21.863, -3.427, 7.715], [-30.609, -3.427, 7.715], [-5.476, 0.832, 7.715], [-14.223, 0.832, 7.715], [-19.658, -5.091, 7.715], [-28.404, -5.091, 7.715], [-3.271, -0.833, 7.715], [-12.018, -0.833, 7.715], [-19.489, -2.796, 7.713], [-28.235, -2.796, 7.713], [-3.102, 1.463, 7.713], [-11.849, 1.463, 7.713], [-22.033, -5.722, 7.712], [-30.78, -5.722, 7.712], [-5.646, -1.463, 7.712], [-14.393, -1.463, 7.712], [-23.987, -5.098, 8.771], [-32.734, -5.098, 8.771], [-7.601, -0.839, 8.771], [-16.348, -0.839, 8.771], [-17.533, -3.42, 8.771], [-26.279, -3.42, 8.771], [-1.146, 0.839, 8.771], [-9.893, 0.839, 8.771], [-18.767, -1.468, 8.771], [-26.407, -5.726, 8.771], [-2.38, 2.791, 8.771], [-10.02, -1.468, 8.771], [-23.86, -2.791, 8.771], [-31.5, -7.05, 8.771], [-7.473, 1.468, 8.771], [-15.113, -2.791, 8.771], [-21.334, -5.555, 9.904], [-30.081, -5.558, 9.906], [-4.946, -1.298, 9.901], [-13.692, -1.297, 9.901], [-20.184, -2.963, 9.91], [-27.825, -7.222, 9.902], [-3.799, 1.299, 9.906], [-11.436, -2.961, 9.909], [-18.945, -4.92, 9.923], [-27.692, -4.922, 9.923], [-2.56, -0.66, 9.922], [-11.304, -0.66, 9.923], [-22.574, -3.597, 9.927], [-30.212, -7.859, 9.924], [-6.184, 0.662, 9.926], [-13.823, -3.595, 9.927], [-24.586, -2.96, 10.939], [-32.22, -7.223, 10.945], [-8.198, 1.294, 10.937], [-15.84, -2.963, 10.937], [-18.044, -1.3, 10.943], [-25.679, -5.557, 10.935], [-1.657, 2.965, 10.939], [-9.296, -1.297, 10.942], [-18.221, -3.586, 10.962], [-26.949, -3.587, 10.936], [-1.829, 0.678, 10.948], [-10.578, 0.677, 10.96], [-23.317, -4.931, 10.941], [-32.049, -4.936, 10.955], [-6.934, -0.673, 10.93], [-15.683, -0.67, 10.927], [-21.943, -3.436, 12.044], [-30.681, -3.433, 12.055], [-5.55, 0.811, 12.047], [-14.298, 0.815, 12.045], [-19.579, -5.102, 12.053], [-28.32, -5.084, 12.037], [-3.194, -0.826, 12.053], [-11.937, -0.834, 12.055], [-19.557, -2.804, 12.38], [-27.276, -7.062, 12.493], [-3.202, 1.466, 12.406], [-10.81, -2.797, 12.38], [-22.984, -1.454, 12.508], [-30.676, -5.725, 12.403], [-6.572, 2.793, 12.518], [-14.2, -1.458, 12.539], [-24.029, -5.106, 13.026], [-32.778, -5.117, 13.035], [-7.613, -0.856, 13.002], [-16.359, -0.847, 13.0], [-17.453, -3.415, 13.035], [-26.238, -3.414, 13.006], [-1.098, 0.854, 13.016], [-9.818, 0.854, 13.035], [-18.684, -1.476, 13.192], [-26.334, -5.732, 13.192], [-2.311, 2.796, 13.188], [-9.94, -1.466, 13.191], [-23.923, -2.787, 13.19], [-31.555, -7.054, 13.196], [-7.521, 1.463, 13.199], [-15.162, -2.785, 13.201], [-41.376, -9.167, 16.131], [-37.341, -6.921, 15.181], [-33.815, -3.764, 16.138], [-29.237, -5.566, 15.168], [-25.264, -2.705, 16.133], [-21.901, 1.127, 15.161], [-17.049, -1.371, 16.14], [-46.03, -7.202, 15.164], [-43.662, -8.092, 19.776], [-39.77, -5.72, 19.689], [-35.172, -7.02, 19.774], [-31.305, -4.68, 19.727], [-27.822, -1.735, 19.712], [-22.848, -3.578, 19.771], [-19.416, -0.489, 19.728], [-14.391, -2.45, 19.718], [-41.133, -8.993, 23.591], [-37.451, -6.331, 23.591], [-33.77, -3.669, 23.591], [-28.981, -5.266, 23.591], [-25.3, -2.605, 23.591], [-21.618, 0.057, 23.591], [-16.83, -1.54, 23.591], [-45.921, -7.396, 23.591], [-43.527, -8.194, 27.34], [-39.845, -5.532, 27.34], [-35.057, -7.13, 27.34], [-31.375, -4.468, 27.34], [-27.694, -1.806, 27.34], [-22.905, -3.403, 27.34], [-19.224, -0.742, 27.34], [-14.435, -2.338, 27.34]]}, "work_of_adhesion_is_capped": "The calculated work to part is larger than the metal's own work of cohesion, so the work of adhesion is the latter. The work to part is the interface's, and a margin of under about 0.1 J/m² doesn't settle which would break first.", "run_times": ["search of a film's placings with PET-MAD (160 atoms): 103 s on 16 vCPUs (Intel Xeon).", "r²SCAN+rVV10 relaxation of a slab, 5 runs (32 to 160 atoms): 59 to 363 s each on 16 vCPUs (Intel Xeon)."]}